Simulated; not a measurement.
{"formula": "CdC10N2H8Br2", "space_group": "Cmmm", "property": "spin–orbit splittings at the band edges", "method": {"name": "r²SCAN with spin–orbit coupling", "program": "dft", "known_error": "In our tests on 11 semiconductors with no atom heavier than tellurium, r²SCAN's split-off energies were typically 5% under the measured ones (in Carrier and Wei, arXiv:cond-mat/0403409), while its gaps are usually too narrow, and its spin splittings have had only one test against measurement (Sakano et al., arXiv:1205.3005)."}, "notes": ["The bands, and so the gap, were made self-consistent with spin–orbit coupling, with no atom moved.", "The crystal has an inversion, which with time reversal keeps every level twofold, so no band's spins are split.", "Coordinates of k are in the reciprocal axes of the conventional cell.", "The remaining notes are on the crystal's structure and ground state.", "The gap in r²SCAN+rVV10 is typically 20 to 30% too narrow, by our tests."], "values": {"r²SCAN_gap_without_the_coupling_eV": 2.28, "r²SCAN_gap_with_the_coupling_eV": 2.24, "valence_top_at": "zone-boundary point k = (0, 1, 0)", "conduction_bottom_at": "near k = (0, 0.83, 0.5)", "valence_spin_splitting_meV": 0, "valence_spin_splitting_coefficient_α_eV_Å": 0, "conduction_spin_splitting_meV": 0, "conduction_spin_splitting_coefficient_α_eV_Å": 0}, "structure": {"cell": {"a": 11.742, "b": 12.521, "c": 3.831}, "sites": [["N", "4g", 0.1985, 0, 0], ["H", "8p", 0.084, 0.3275, 0], ["H", "8p", 0.2064, 0.1639, 0], ["Cd", "2a", 0, 0, 0], ["C", "4g", 0.4371, 0, 0], ["C", "8p", 0.1252, 0.4048, 0], ["C", "8p", 0.2429, 0.4085, 0], ["Br", "4j", 0, 0.1617, 0.5]], "relaxed_in": "r²SCAN+rVV10", "starting_structure": "a measured one from the Crystallography Open Database"}, "ground_state": {"method": "r²SCAN+rVV10", "program": "dft", "energy_above_hull_meV_per_atom": 193, "magnetic_order": "none"}, "notes_on_the_results": {"notes": ["Without the coupling, neither edge is a threefold level that lies clear of the other bands, so no split-off energy is given."]}, "run_times": {"this_property": ["r²SCAN single point, 2 runs (23 atoms): 7 s (40 k-points) and 19 s (150 k-points) on 4 vCPUs (AMD EPYC).", "r²SCAN single point with band energies (23 atoms, 40 k-points, bands at 47 k-points): 9 s on 16 vCPUs (AMD EPYC).", "r²SCAN single point with band energies, 2 runs (23 atoms, 40 k-points): 10 s (bands at 7 k-points) and 11 s (bands at 21 k-points) on 4 vCPUs (AMD EPYC).", "r²SCAN+SOC single point with band energies (23 atoms, 40 k-points, with a search for the band edges over many further k-points): 9 s on 16 vCPUs (AMD EPYC).", "Together these used 7.9 vCPU-minutes."]}}